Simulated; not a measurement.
{"formula": "CaB2C2", "space_group": "I4/mcm", "property": "point defect", "of": {"defect": "N on C's site"}, "method": {"name": "HSE06 supercell at one k-point, with the atoms held where r²SCAN left them after a search in PBEsol, and corrected for its size", "program": "VASP 6.6.1, with our DFT code for the band gap and the permittivities, and pydefect 0.10.1 for the correction", "known_error": "Twenty donors' levels were 0.13 eV from measured ones on average, but the eight deeper than 0.1 eV were 0.3 off and the worst 1.2."}, "notes": ["Charges from +1 to −1 were calculated, in a supercell of 80 atoms whose images lie 10.6 Å apart. There, at one mean-value k-point, away from Γ, VASP relaxed eight defect structures with PBEsol, and then, with r²SCAN, the best at each charge that the defect held. A relaxation stops, often at its first step in the second functional, once it is predicted to gain under 4 meV more in the first or 8 meV in the second, and that gain is counted. One that runs out of steps may have up to 50 meV left. The size correction (after Kumagai and Oba) uses a static permittivity of 16 to 20 by axis.", "Only the nearest neighbours are listed, so longer bonds may be left out.", "A shallow level's depth isn't the hybrid's own, since the model takes its mass and permittivity from the study in r²SCAN."], "caution": "Some of these results are doubtful; see the notes after them.", "values": {"host_band_gap_eV": 1.0, "stable_charges": [1, 0], "transition_levels": [{"charges": "+1/0", "above_valence_band_eV": 0.97, "below_conduction_band_eV": 0.03, "kind": "shallow donor"}]}, "structure": {"cell": {"a": 5.346, "c": 7.391}, "sites": [["Ca", "4a", 0, 0, 0.25], ["B", "8h", 0.1385, 0.6385, 0], ["C", "8h", 0.3404, 0.8404, 0]], "relaxed_in": "r²SCAN", "starting_structure": "a calculated one from the Materials Project"}, "ground_state": {"method": "r²SCAN", "program": "our DFT code", "energy_above_hull_meV_per_atom": 0, "magnetic_order": "none"}, "notes_on_the_results": {"notes": ["VASP then ran HSE06 on two of the defect's structures and on the perfect cell, with the atoms held. Those are the states that were stable in r²SCAN or might become so, and the hybrid hasn't tested any other charge. The valence-band top is the perfect cell's highest level, moved by r²SCAN's step from its k-point to the true top, and the gap of 1.0 eV is HSE06's by our DFT code.", "As the Fermi level rises through the gap, the defect's charge goes from +1 to 0. (+1/0) is shallow: no deeper state of its electron was found, and a hydrogen-like model with a calculated band mass of 0.64 free-electron masses binds it by roughly 0.025 eV. No negative state was found to be stable in the gap.", "Counting from the valence-band top, the study from r²SCAN's energies, in the same gap, has (+1/0) shallow, about 0.025 eV from the conduction-band bottom by a hydrogen-like model.", "At a charge of +1, it has 3 B at 1.49 to 1.58 Å, where C had 3 B at 1.53 to 1.60 Å.", "In HSE06 some of the charge is in a band at a charge of 0, so that state is left out.", "At a charge of −1 the extra electrons spread widely from each of the search's usual starting structures that settled in PBEsol, whose conduction band lies too low. So four distorted starting structures were relaxed again at a k-point where that band lies 0.34 eV higher. None gave a settled structure with those electrons localised in the gap. A DX centre isn't ruled out.", "These further numbers aren't settled. A state at a charge of 0 isn't counted, since some of the charge is in a band. If it is counted, then by HSE06's own states, at +1 and 0, (+1/0) lies 0.17 eV inside the conduction band. The energy of so spread an electron depends on the cell. At its one k-point, the perfect crystal's lowest empty level lies 0.49 eV above the conduction-band bottom, and the electron gains up to 0.15 eV by exchange with itself.", "The remaining notes are on the crystal's structure and ground state.", "At its size, the gap in r²SCAN is typically 20 to 40% too narrow, by our tests, and can be under half the real one."]}, "run_times": {"this_property": ["Our DFT code, r²SCAN single point (10 atoms, 5×5×5 k-mesh): 6 s on 4 vCPUs (AMD EPYC).", "Our DFT code, HSE06 single point with band energies (10 atoms, 5×5×5 k-mesh, bands at 6 k-points): 40 s on 16 vCPUs (AMD EPYC).", "Our DFT code, r²SCAN single point with band energies (10 atoms, 6×6×6 k-mesh, bands at 4 k-points): 8 s on 4 vCPUs (AMD EPYC).", "Our DFT code, r²SCAN DFPT Γ-point phonons, permittivity and Born charges with their ground state (10 atoms, 192 k-points, 9×9×9 k-mesh for the density and further k-points of its own for the field's response): 22 s on 16 vCPUs (AMD EPYC).", "pydefect, finite-size charge corrections, 8 runs: 2 to 3 s each on 4 vCPUs (AMD EPYC), summing to 17 s.", "Its runs, timed or not, include those on the perfect crystal, and the semilocal search for the defect's structures."]}}